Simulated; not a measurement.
{"formula": "SiS2", "space_group": "P2_1/c", "property": "spin–orbit splittings at the band edges", "method": {"name": "r²SCAN with spin–orbit coupling", "program": "dft", "known_error": "In our tests on 11 semiconductors with no atom heavier than tellurium, r²SCAN's split-off energies were typically 5% under the measured ones (in Carrier and Wei, arXiv:cond-mat/0403409), while its gaps are usually too narrow, and its spin splittings have had only one test against measurement (Sakano et al., arXiv:1205.3005)."}, "notes": ["The bands, and so the gap, were made self-consistent with spin–orbit coupling, with no atom moved.", "The crystal has an inversion, which with time reversal keeps every level twofold, so no band's spins are split.", "Coordinates of k are in the reciprocal axes of the conventional cell.", "The remaining notes are on the crystal's structure and ground state.", "A crystal with this formula and space group has been made, but this one began from another, predicted structure, and needn't have the same arrangement of atoms.", "The gap in r²SCAN+rVV10 is typically 20 to 30% too narrow, by our tests."], "values": {"r²SCAN_gap_without_the_coupling_eV": 3.58, "r²SCAN_gap_with_the_coupling_eV": 3.58, "valence_top_at": "near k = (0.37, 0, −0.54)", "conduction_bottom_at": "near k = (0.28, 0, −0.55)", "valence_spin_splitting_meV": 0, "valence_spin_splitting_coefficient_α_eV_Å": 0, "conduction_spin_splitting_meV": 0, "conduction_spin_splitting_coefficient_α_eV_Å": 0}, "structure": {"cell": {"a": 6.073, "b": 16.091, "c": 5.876, "beta": 101.71}, "sites": [["Si", "4e", 0.1227, 0.0642, 0.1226], ["Si", "4e", 0.365, 0.1947, 0.3569], ["S", "4e", 0.0074, 0.047, 0.758], ["S", "4e", -0.0112, 0.6797, 0.2608], ["S", "4e", 0.4905, 0.1953, 0.7248], ["S", "4e", 0.4764, 0.0787, 0.2447]], "relaxed_in": "r²SCAN+rVV10", "starting_structure": "a guess, made by putting other elements into another crystal's structure, and relaxing or resizing it with learned potentials"}, "ground_state": {"method": "r²SCAN+rVV10", "program": "dft", "energy_above_hull_meV_per_atom": 0, "magnetic_order": "none"}, "notes_on_the_results": {"notes": ["Without the coupling, neither edge is a threefold level that lies clear of the other bands, so no split-off energy is given."]}, "run_times": {"this_property": ["r²SCAN single point (24 atoms, 16 k-points): 12 s on 4 vCPUs (AMD EPYC).", "r²SCAN single point (24 atoms, 72 k-points): 10 s on 16 vCPUs (AMD EPYC).", "r²SCAN single point with band energies, 3 runs (24 atoms, 16 k-points): from 15 s (bands at 40 k-points) to 18 s (bands at 55 k-points) on 16 vCPUs (AMD EPYC), summing to 50 s.", "r²SCAN+SOC single point with band energies (24 atoms, 16 k-points, with a search for the band edges over many further k-points): 26 s on 16 vCPUs (AMD EPYC).", "Together these used 24 vCPU-minutes."]}}